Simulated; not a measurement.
{"formula": "Fe12P5", "space_group": "R32", "property": "relaxed structure and formation energy", "method": {"name": "r²SCAN", "program": "dft", "known_error": "On magnetic metals in our tests, it missed measured formation enthalpies by 0.08 eV per atom and volumes by 2% on average. Its competing phases and elements may have used any of our builds. Put on one zero, their energies agreed within 0.13 meV per atom in nine of ten, but about one magnetic run in fifty ended in another state."}, "notes": ["A learned potential took the relaxation's first steps, and DFT finished it. No distortion of lower symmetry was looked for, except any that an order of spins or orbitals brings, so the crystal may be unstable against one.", "The hull is built from a list of measured and predicted phases of these elements, in the same method. Most of those were relaxed by a learned potential and then loosely by DFT, which in a few left the potential's cell as it was.", "In our tests the cohesive energies of 22 transition metals missed by 0.4 eV per atom on average, and a compound carries its elements' errors in proportion.", "The states at the Fermi level are averaged over about 0.1 eV.", "A label such as Fe1 counts that element's sites, in the structure's order.", "r²SCAN puts the magnetic metals Cr, Fe and Co too low in energy beside many of their compounds, so one that has been made can seem unstable, most of all where that element is among its competing phases. In our tests, the formation energies of CoSb, Co₂P, Zr₂Co, HfCo₂, FeGe, FeSi and Cr₃Si lay about 0.1 to 0.2 eV per atom above measured ones, but those of Pt's alloys with Cr or Fe (CrPt₃, FePt, FePt₃ and Fe₃Pt) lay about as far below.", "r²SCAN can give a metal moments that are too large, or that the real one lacks, and can choose the wrong order."], "values": {"formation_energy_eV_per_atom": -0.255, "energy_above_hull_meV_per_atom": 41, "cohesive_energy_eV_per_atom": 4.54, "band_gap_eV": 0.0, "states_at_fermi_level_per_eV_per_atom": 0.43, "unenhanced_sommerfeld_coefficient_mJ_per_K2_per_mol_of_atoms": 1.0, "density_g_per_cm3": 7.19, "volume_Å3_per_atom": 11.21, "magnetic_order": "ferrimagnetic", "kind_of_order_is_decided_in_this_method": true, "net_moment_μB_per_formula_unit": 24.37, "dimensions_of_bonding": 3, "is_polar": false, "nearest_neighbours_Å": {"Fe–P": 2.22, "Fe–Fe": 2.42}, "neighbours": {"Fe1": "5 P (2 at 2.22 and 3 at 2.26 Å) and 6 Fe at 2.72 Å [FeP₅ trigonal bipyramid]", "Fe2": "3 P at 2.24 Å and 9 Fe (3 at 2.47, 3 at 2.61 and 3 at 2.72 Å)", "Fe3": "10 Fe at 2.42 to 2.83 Å and 4 P (2 at 2.54 and 2 at 2.65 Å)", "Fe4": "4 P at 2.25 to 2.52 Å and 10 Fe at 2.42 to 2.92 Å [1 more P at 3.10 Å]", "P1": "10 Fe at 2.22 to 2.54 Å", "P2": "9 Fe at 2.24 to 2.65 Å"}, "lowest_mixture_of_other_formulas": [{"formula": "Fe3P", "space_group": "I-4", "share_of_atoms": 0.824, "formation_energy_eV_per_atom": -0.264, "structure_is_from": "the Materials Project"}, {"formula": "FeP", "space_group": "Pnma", "share_of_atoms": 0.176, "formation_energy_eV_per_atom": -0.45, "structure_is_from": "the Materials Project"}], "energy_above_that_mixture_meV_per_atom": 41}, "structure": {"cell": {"a": 6.513, "c": 15.558}, "sites": [["Fe", "3a", 0, 0, 0], ["Fe", "6c", 0, 0, 0.3784], ["Fe", "9e", 0.2435, 0, 0.5], ["Fe", "18f", 0.033, 0.7691, 0.753], ["P", "6c", 0, 0, 0.1429], ["P", "9d", 0.3477, 0, 0]], "relaxed_in": "r²SCAN", "before_relaxation": {"source": "a guess, made by putting other elements into another crystal's structure, and relaxing or resizing it with learned potentials", "space_group": "R32", "cell": {"a": 6.5, "c": 15.7}, "sites": [["Fe", "3a", 0, 0, 0], ["Fe", "6c", 0, 0, 0.3791], ["Fe", "9e", 0.2451, 0, 0.5], ["Fe", "18f", 0.0338, 0.7672, 0.7526], ["P", "6c", 0, 0, 0.142], ["P", "9d", 0.3508, 0, 0]]}}, "notes_on_the_results": {"notes": ["Through its 3 to 5 P, each Fe shares faces with 0 to 2 Fe, edges with 3 to 12 Fe, and corners with 18 to 20 Fe (Fe–P–Fe 60 to 171°).", "The formation energy is relative to ferromagnetic bcc Fe and black P (measured enthalpies usually start from red P or else from white P, which lies higher).", "Learned potentials relaxed some other structures of this formula and put them higher, and DFT didn't calculate them, so one may still be lower. The nearest is in space group I4/m, and is estimated to lie about 45 meV per atom higher.", "The relaxed crystal is itself among the listed phases, one built by analogy with a form of Fe₁₂As₅."]}, "run_times": {"relaxation_and_ground_state": ["The learned potential PET-OMat, first guess at the structure, which DFT may not use (17 atoms): 13 s on 4 vCPUs (AMD EPYC).", "r²SCAN single point, 2 runs (17 atoms): 32 s (6×6×6 k-mesh, light settings) and 60 s (4×4×4 k-mesh, spin-polarised) on 4 vCPUs (Intel Xeon).", "r²SCAN single point, 18 runs (spin-polarised): from 8 s (17 atoms, 6×6×6 k-mesh, light settings) to 2.0 min (34 atoms, 256 k-points) on 16 vCPUs, summing to 12 min.", "r²SCAN relaxation, 4 runs (spin-polarised): from 34 s (17 atoms, 6×6×6 k-mesh, 9 steps) to 5.5 min (17 atoms, 6×6×6 k-mesh, 12 steps) on 16 vCPUs, summing to 8.8 min.", "r²SCAN single point (17 atoms, 6×6×6 k-mesh, spin-polarised, light settings): 6.3 min on 32 vCPUs (Intel Xeon).", "r²SCAN single point (17 atoms, 6×6×6 k-mesh, spin-polarised, light settings): 5.3 min on 16 vCPUs (Intel Xeon).", "r²SCAN single point with band energies (17 atoms, 8×8×8 k-mesh, bands at 116 k-points, spin-polarised): 36 s on 16 vCPUs (AMD EPYC).", "Together these used 11 vCPU-hours."]}}